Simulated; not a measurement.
{"formula": "ZrPtCuSi2", "space_group": "I-4m2", "property": "relaxed structure and formation energy", "method": {"name": "r²SCAN", "program": "dft", "known_error": "On alloys and other crystals with few anions or none in our tests, it missed measured formation enthalpies by 0.05 eV per atom and volumes by 1.5% on average. Its competing phases and elements may have used one too. Put on one zero, their energies agreed within 0.13 meV per atom in nine of ten, but about one magnetic run in fifty ended in another state."}, "notes": ["A learned potential took the relaxation's first steps, and DFT finished it. No distortion of lower symmetry was looked for, except any that an order of spins or orbitals brings, so the crystal may be unstable against one.", "The values with spin–orbit coupling rest on a further run, with no atom moved. All the others leave it out.", "The hull is built from a list of measured and predicted phases of these elements, in the same method. Most of those were relaxed by a learned potential and then loosely by DFT, which in a few left the potential's cell as it was.", "In our tests the cohesive energies of 22 transition metals missed by 0.4 eV per atom on average, and a compound carries its elements' errors in proportion.", "The states at the Fermi level are averaged over about 0.1 eV.", "The formation energy is relative to ω-Zr (lower in r²SCAN than its usual form), fcc Pt, fcc Cu and diamond Si.", "Our list of phases has no other structure of this formula, so none was compared."], "structure": {"cell": {"a": 3.846, "c": 10.23}, "sites": [["Zr", "2a", 0, 0, 0], ["Pt", "2c", 0, 0.5, 0.25], ["Cu", "2d", 0, 0.5, 0.75], ["Si", "4e", 0, 0, 0.3885]], "relaxed_in": "r²SCAN", "before_relaxation": {"source": "a guess, made by putting other elements into another crystal's structure, and relaxing or resizing it with learned potentials", "space_group": "I-4m2", "cell": {"a": 3.849, "c": 10.181}, "sites": [["Zr", "2a", 0, 0, 0], ["Pt", "2c", 0, 0.5, 0.25], ["Cu", "2d", 0, 0.5, 0.75], ["Si", "4e", 0, 0, 0.3891]]}}, "values": {"formation_energy_eV_per_atom": -0.78, "energy_above_hull_meV_per_atom": 0, "cohesive_energy_eV_per_atom": 5.7, "band_gap_eV": 0.0, "states_at_fermi_level_per_eV_per_atom": 0.24, "unenhanced_sommerfeld_coefficient_mJ_per_K2_per_mol_of_atoms": 0.56, "density_g_per_cm3": 8.91, "volume_Å3_per_atom": 15.13, "magnetic_order": "none", "formation_energy_with_spin_orbit_eV_per_atom": -0.772, "band_gap_with_spin_orbit_eV": 0.0, "states_at_fermi_level_with_spin_orbit_per_eV_per_atom": 0.24, "dimensions_of_bonding": 3, "is_polar": false, "nearest_neighbours_Å": {"Si–Si": 2.28, "Cu–Si": 2.39, "Pt–Si": 2.39, "Zr–Si": 2.95}, "neighbours": {"Zr": "8 Si at 2.95 Å, 4 Pt at 3.20 Å and 4 Cu at 3.20 Å", "Pt": "4 Si at 2.39 Å, 4 Cu at 2.72 Å and 4 Zr at 3.20 Å [distorted cuboctahedron]", "Cu": "4 Si at 2.39 Å, 4 Pt at 2.72 Å and 4 Zr at 3.20 Å [distorted cuboctahedron]", "Si": "1 Si at 2.28 Å, 2 Pt at 2.39 Å, 2 Cu at 2.39 Å and 4 Zr at 2.95 Å"}, "shortest_distances_of_other_pairs_Å": {"Zr–Zr": 3.85, "Pt–Pt": 3.85, "Cu–Cu": 3.85}, "lowest_mixture_of_other_formulas": [{"formula": "ZrPtSi", "space_group": "Pnma", "share_of_atoms": 0.6, "formation_energy_eV_per_atom": -1.236, "structure_is_from": "the Materials Project"}, {"formula": "Cu4Si", "space_group": "P2_13", "share_of_atoms": 0.25, "formation_energy_eV_per_atom": -0.081, "structure_is_from": "our own calculations"}, {"formula": "Si", "share_of_atoms": 0.15}], "energy_above_that_mixture_meV_per_atom": -19}, "notes_on_the_results": {"notes": ["The relaxed crystal is itself among the listed phases, one built by analogy with a form of ZrNiCuSi₂.", "No lower state came from starting with parallel spins."]}, "run_times": {"relaxation_and_ground_state": ["The learned potential PET-MAD, first guess at the structure, which DFT may not use (5 atoms): 13 s on 4 vCPUs (AMD EPYC).", "r²SCAN single point, 5 runs (5 atoms): from 6 s (400 k-points, light settings) to 13 s (1,125 k-points) on 4 vCPUs (AMD EPYC), summing to 50 s.", "r²SCAN relaxation (5 atoms, 512 k-points, 5 steps): 14 s on 4 vCPUs (AMD EPYC).", "r²SCAN single point with band energies (5 atoms, 576 k-points, bands at 284 k-points): 21 s on 4 vCPUs (AMD EPYC).", "r²SCAN single point with density of states (5 atoms, 243 k-points, 1,944-point k-mesh for the density of states): 14 s on 4 vCPUs (AMD EPYC).", "r²SCAN+SOC single point with density of states (5 atoms, 243 k-points, 1,944-point k-mesh for the density of states): 14 s on 16 vCPUs (AMD EPYC).", "Together these used 11 vCPU-minutes."]}}